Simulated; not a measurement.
{"formula": "RbAgUS3", "space_group": "Cmcm", "property": "electric field gradients and quadrupole couplings", "method": {"name": "r²SCAN+rVV10", "program": "dft", "known_error": "In our tests on 74 crystals, none a known magnet or with a U, 83 quadrupole couplings lay typically 10% from the measured ones, but small ones can be far off, and in four salts with nearly degenerate d orbitals Fe's Mössbauer splittings were mostly 1.6 to 3 times too large."}, "notes": ["The gradients are for atoms at rest. Vzz is the tensor's principal value of largest size. A coupling is the size of eQVzz/h, for the isotope's tabulated quadrupole moment Q (Stone, IAEA, INDC(NDS)-0833, 2021). A site's number counts its element's sites in the structure's order.", "Spin–orbit coupling is left out, which can move the gradients at and beside U. In our tests it moved some heavy elements' by next to nothing, and Bi's in Bi₂Se₃ by over half.", "The remaining notes are on the crystal's structure and ground state.", "A partly filled 5f shell has several states in r²SCAN, and a calculation can end in one that is up to 0.1 eV per atom above the lowest, with another gap and another ranking of the magnetic orders.", "The ground state's moments on uranium are the spins alone, without the orbital moments that spin–orbit coupling brings. The real moments on uranium, and their order, may be quite different, or they may vanish.", "r²SCAN puts the filled 5f levels of uranium too high and the empty ones too low, so the real gap may be much wider than r²SCAN's.", "r²SCAN+rVV10 can choose the wrong magnetic order, or give one to a crystal that really has none."], "caution": "Some of these results are doubtful; see the notes after them.", "structure": {"cell": {"a": 4.108, "b": 14.315, "c": 10.503}, "sites": [["Rb", "4c", 0, 0.2587, 0.25], ["Ag", "4c", 0, 0.5461, 0.25], ["U", "4a", 0, 0, 0], ["S", "4c", 0, 0.9408, 0.25], ["S", "8f", 0, 0.376, 0.5401]], "relaxed_in": "r²SCAN+rVV10", "starting_structure": "a measured one from the Crystallography Open Database"}, "values": {"sites": {"Rb": {"Vzz_1e21_V_per_m2": 2.44, "asymmetry": 0.06, "Vzz_axis": "along a", "isotope": "87Rb", "quadrupole_coupling_size_MHz": 7.89, "highest_NQR_line_MHz": 3.95}, "Ag": {"Vzz_1e21_V_per_m2": -4.31, "asymmetry": 0.33}, "U": {"Vzz_1e21_V_per_m2": null}, "S1": {"Vzz_1e21_V_per_m2": -3.15, "asymmetry": 0.98, "isotope": "33S", "quadrupole_coupling_size_MHz": 5.28, "highest_NQR_line_MHz": 3.03}, "S2": {"Vzz_1e21_V_per_m2": 5.71, "asymmetry": 0.09, "isotope": "33S", "quadrupole_coupling_size_MHz": 9.58, "highest_NQR_line_MHz": 4.8}}}, "ground_state": {"method": "r²SCAN+rVV10", "program": "dft", "energy_above_hull_meV_per_atom": 0, "magnetic_order": "antiferromagnetic"}, "notes_on_the_results": {"notes": ["In 10²¹ V/m², Vzz comes out as +22.7 (asymmetry 0.55) at U. That isn't given as a value, since the f shell may be partly filled, and this calculation can't be relied on for which of its orbitals are filled.", "The gradients are those of the magnetic state, whose order, uneven filling of the orbitals or slight distortion can give a site a gradient or an asymmetry that the structure's symmetry forbids. Where it makes a site's atoms differ, the largest is given. Vzz runs from +14.3 to +22.7 at U. An NQR line leaves out the hyperfine field of that order, which would split it.", "Where the asymmetry is near 1, Vzz's sign and axis say little.", "The remaining notes are on the crystal's structure and ground state.", "In its magnetic order, a distortion shifts atoms by up to 0.01 Å, which is averaged out in the structure that is given."]}, "run_times": {"this_property": ["r²SCAN+rVV10 single point with electric field gradients, 3 runs (12 atoms, 144 k-points, spin-polarised): 79 s to 3.4 min each on 16 vCPUs (AMD EPYC), summing to 6.5 min."]}}